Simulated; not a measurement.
{"formula": "AuGaCr4S8", "space_group": "F-43m", "property": "refractive index and optical absorption", "method": {"name": "r²SCAN by independent particles, moved to HSE06's gap, without excitons, local fields, phonons or spin–orbit coupling", "program": "dft", "known_error": "We have no test on magnets, and in our tests on 54 other crystals with direct gaps over 1.2 eV, it missed the refractive index measured below the gap by 3% on average."}, "notes": ["In a magnet one shift for all transitions is crude, and those within an ion's own shell, which colour many such crystals, are missing. Its magnetic order, with its orbitals, has less symmetry than the given structure, and so adds to any difference between polarisations. Domains, or warmth, would average that part out. If p, d or f levels of Au form a band edge, spin–orbit coupling mixes them, which can brighten a weak or forbidden transition, though not one that parity forbids, and can shrink the spread between polarisations.", "HSE06 can open a false gap in a magnetic chalcogenide, pnictide or intermetallic compound of V, Cr, Fe, Co or Ni that is really a metal, or make a real gap far too wide: in one of our tests three times the measured one.", "The onsets share the error of HSE06's gap. In our tests on 44 magnetic insulators of 3d metals, HSE06 missed the measured gap, mostly an edge of absorption, by 0.7 eV on average, and was usually too wide.", "The remaining notes are on the crystal's structure and ground state.", "r²SCAN can choose the wrong magnetic order, or give one to a crystal that really has none."], "caution": "Some of these results are doubtful; see the notes after them.", "structure": {"cell": {"a": 10.072}, "sites": [["Au", "4a", 0, 0, 0], ["Ga", "4c", 0.25, 0.25, 0.25], ["Cr", "16e", 0.6279, 0.6279, 0.6279], ["S", "16e", 0.3829, 0.3829, 0.3829], ["S", "16e", 0.8615, 0.8615, 0.8615]], "relaxed_in": "r²SCAN", "starting_structure": "a guess, made by putting other elements into another crystal's structure, and relaxing or resizing it with learned potentials"}, "values": {"refractive_index_at_long_wavelengths": 3.07, "electronic_permittivity": 9.44, "refractive_index_at_589_nm": 3.92, "abbe_number": null, "onset_of_direct_absorption_at_1_per_μm_eV": 1.64, "onset_above_band_gap_eV": 0.09, "onset_of_direct_absorption_at_10_per_μm_eV": 2.25, "direct_absorption_at_589_nm_per_μm": 4.8, "efficiency_of_an_ideal_solar_cell_0.5_μm_thick_by_direct_absorption_percent": 26.9}, "ground_state": {"method": "r²SCAN", "program": "dft", "energy_above_hull_meV_per_atom": 7, "magnetic_order": "antiferromagnetic"}, "notes_on_the_results": {"notes": ["Every transition is moved up by 0.52 eV, which makes the least direct gap 1.55 eV, as in HSE06. That is also its band gap.", "The transition across r²SCAN's least direct gap is weak: its Kane energy 2|p|²/m is 0.57 eV, as a mean over polarisations. That is summed over the 3 transitions within about 0.03 eV of the lowest. The first transition at that point whose mean Kane energy is 1 eV or more lies 1.74 eV higher.", "Some polarisation reaches 1 per μm at 1.56 eV, and at 1.85 eV all of them do, a spread of 0.29 eV.", "Up to 9 eV, the mean ε₂, smoothed, has peaks of 10 at 2.7 eV, 12 at 4.4 eV and 8.6 at 6.0 eV.", "Light of 589 nm lies above the direct gap, so the index there is the real part of a complex one, which we haven't tested and which can change fast with the wavelength. The mean index rises by 0.3679 from 656 to 486 nm, for an Abbe number of 7.9, which doesn't count, since the crystal absorbs at or near those wavelengths.", "Sunlight (AM1.5G) offers 27.4 mA/cm² above the band gap of 1.55 eV, of which a film 500 nm thick on a mirror, with no reflection at its front, absorbs 23.4. With only the radiative loss of a perfect absorber with that gap, a film's efficiency would be 26.9%.", "The order of its spins splits polarisations that the given structure makes alike, so the spread of the onsets is unsure, and the birefringence may owe something to that order.", "The remaining notes are on the crystal's structure and ground state.", "In its magnetic order, a distortion strains the crystal by up to 0.3%, which is averaged out in the structure that is given.", "Without a U, the gap in r²SCAN of a compound with moments on an open d shell can be several times too narrow."]}, "run_times": {"this_property": ["HSE06 single point with band energies (28 atoms, 18 k-points, bands at 5 k-points, spin-polarised): 2.5 min on 16 vCPUs (AMD EPYC).", "r²SCAN single point with independent-particle optics, 2 runs (28 atoms, 108 k-points, spin-polarised): 2.1 min (1 k-point for the optics, 78 empty bands) and 21 min (141 empty bands) on 16 vCPUs (AMD EPYC).", "Together these used 6.8 vCPU-hours."]}}